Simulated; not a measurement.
{"formula": "CdZn4Te4Se", "space_group": "Imm2", "property": "point defect", "of": {"defect": "Zn vacancy", "site": ["Zn", "4d", 0, 0.4032, 0.0313]}, "method": {"name": "HSE06 supercell at one k-point, with the atoms held where r²SCAN+rVV10 left them after a search in PBEsol, and corrected for its size", "program": "VASP 6.6.1, with our DFT code for the band gap and the permittivities, and pydefect 0.10.1 for the correction", "known_error": "This sort of defect wasn't checked systematically, but donors' levels deeper than 0.1 eV were 0.3 eV from measured ones on average, and anion vacancies' 0.5 eV; it binds localised holes less deeply than our study in r²SCAN, by up to 2 eV in the widest gaps."}, "notes": ["The remaining notes are on the crystal's structure and ground state.", "The gap in r²SCAN+rVV10 is typically 20 to 30% too narrow, by our tests.", "With spin–orbit coupling a gap in r²SCAN+rVV10 is usually too narrow, so it needn't be nearer the real one than the gap without."], "caution": "Some of these results are doubtful; see the notes after them.", "structure": {"cell": {"a": 4.304, "b": 21.417, "c": 6.097}, "sites": [["Cd", "2a", 0, 0, 0], ["Zn", "4d", 0, 0.2029, 0.0334], ["Zn", "4d", 0, 0.4032, 0.0313], ["Te", "4d", 0, 0.1029, 0.2845], ["Te", "4d", 0, 0.3027, 0.2844], ["Se", "2b", 0, 0.5, 0.2459]], "relaxed_in": "r²SCAN+rVV10", "starting_structure": "a calculated one, made by putting other elements into a structure from the Materials Project or the Crystallography Open Database and relaxing it with the learned potential PET-OMat"}, "values": {"host_band_gap_eV": 2.03, "stable_charges": [2, 0, -1, -2], "further_charges_may_be_stable": true, "transition_levels": [{"charges": "+2/0", "above_valence_band_eV": 0.0, "below_conduction_band_eV": 2.03}, {"charges": "0/-1", "above_valence_band_eV": 0.33, "below_conduction_band_eV": 1.7}, {"charges": "-1/-2", "above_valence_band_eV": 0.56, "below_conduction_band_eV": 1.47}]}, "ground_state": {"method": "r²SCAN+rVV10", "program": "our DFT code", "energy_above_hull_meV_per_atom": 13, "magnetic_order": "none"}, "notes_on_the_results": {"notes": ["Charges from +4 to −2 were calculated, in a supercell of 50 atoms whose images lie 10.5 Å apart. There, at one mean-value k-point, away from Γ, VASP relaxed 31 defect structures with PBEsol, and then, with r²SCAN+rVV10, the best at each charge that the defect held. A relaxation stops, often at its first step in the second functional, once it is predicted to gain under 4 meV more in the first or 8 meV in the second, and that gain is counted. One that runs out of steps may have up to 50 meV left. The size correction (after Kumagai and Oba) uses a static permittivity of 10.3. Of two sites it is on the one that is lowest at a charge of −2, by 0.02 eV in PBEsol. Its other charges were started only there, and on another site its levels may differ.", "VASP then ran HSE06 on three of the defect's structures and on the perfect cell, with the atoms held. Those are the states that were stable in r²SCAN or might become so. The valence-band top is the perfect cell's highest level, moved by r²SCAN's step from its k-point to the true top, and the gap of 2.0 eV is HSE06's by our DFT code. These values leave out spin–orbit coupling, which narrows the ground state's gap by 0.23 eV.", "A hybrid can put a charge's structures and spins in another order than r²SCAN+rVV10 does, and tends to favour bonds between anions. So any other one that r²SCAN+rVV10 had relaxed was to be repeated too, if by r²SCAN+rVV10's differences of energy it would come within 0.2 eV of being stable in HSE06, within 0.5 eV at a charge that HSE06 hadn't yet run, or within 0.8 eV where it has more such bonds than r²SCAN+rVV10's choice. That added six runs, at a charge of +3, +2 and 0. By those, the charges of +2 and 0 come out stable too.", "As the Fermi level rises through the gap, the defect's charge goes from +2 to 0, then −1, then −2. (+2/0) lies 0.00 eV above the valence-band top and 2.03 eV below the conduction-band bottom. It takes more than one electron at once, and there the charge +1 lies at most 0.00 eV higher (which is what a free hole adds to the charge of 0), so the size of any negative U isn't known. (0/−1) lies 0.33 eV above the valence-band top and 1.70 eV below the conduction-band bottom. (−1/−2) lies 0.56 eV above the valence-band top and 1.47 eV below the conduction-band bottom.", "Counting from the valence-band top, the study from r²SCAN+rVV10's energies, in the same gap, has (0/−1) not settled; (−1/−2) at 0.69 eV. That study's energy at a charge of −1 isn't plain r²SCAN's, whose self-interaction tends to spread a carrier. The trapped hole's energy is taken from its orbital, as calculated in the same structure without that carrier.", "At a charge of −2, its nearest Se (at first 2.45 Å away) moves about 0.15 Å inwards, and its 3 nearest Te (at first 2.64 Å away) move about 0.2 Å inwards. At a charge of −1, with one unpaired electron and 46% of the atoms' spin on one Te, its nearest Se (at first 2.45 Å away) moves about 0.15 Å inwards, and its 3 nearest Te (at first 2.64 Å away) move by up to 0.2 Å inwards. At a charge of 0, its nearest Se (at first 2.45 Å away) moves about 0.1 Å inwards, and its 3 nearest Te (at first 2.64 Å away) move by 0.1 to 0.6 Å inwards, and two Te have formed a bond of 2.86 Å. At a charge of +2, one Te atom nearby moves 3.1 Å, into the empty site, and then has 1 Se at 2.80 Å and 2 Te at 2.89 Å.", "With self-interaction taken out, the study in r²SCAN traps a hole 0.69 eV from the valence-band top, at a charge of −1. Methods can differ by half an eV or more on such a carrier, even on one structure.", "At a charge of 0 or above, the vacancy's holes can bond the anions around it in many ways. So further starting structures brought those anions together, or moved one towards the empty site. The most promising new structures, if any, were also relaxed in r²SCAN+rVV10, and count where it finds them clearly lower. A still lower one isn't ruled out. That near the valence-band top, and at so high a charge, (+2/0) may not lie in the gap at all, given the error of the correction for the cell's size.", "These further numbers aren't settled. States at a charge of +2, 0 and 0 aren't counted, since a carrier is held only weakly or loosely, and a distortion that wasn't calculated might trap it. If they are counted, then by HSE06's own states, at +3, +2, 0, −1 and −2, (+2/0) lies 0.01 eV above the valence-band top, the uncounted state at a charge of 0 misses being stable by 0.12 eV and the uncounted state at a charge of 0 misses being stable by 0.22 eV. The energy of so spread a hole depends on the cell. At its one k-point, the perfect crystal's highest filled level lies 0.27 eV below the valence-band top, and the hole gains up to 0.09 eV by exchange with itself.", "At a charge of +2 it has in effect become Te on Zn's site beside a vacancy of Te. No barrier to that change was calculated, so a plain vacancy may persist, with other levels. Only the nearest neighbours are listed, so longer bonds may be left out.", "The charge −1 is stable by only 0.12 eV, which is within this method's error, so it may not be stable at all."]}, "run_times": {"this_property": ["Our DFT code, r²SCAN single point, 2 runs (10 atoms): 8 s (36 k-points) and 19 s (200 k-points) on 4 vCPUs (AMD EPYC 9R45).", "Our DFT code, r²SCAN single point with band energies, 2 runs (10 atoms, 36 k-points): 14 s (bands at 4 k-points) and 42 s (bands at 60 k-points) on 4 vCPUs (Intel Xeon).", "Our DFT code, HSE06 single point (10 atoms, 48 k-points): 87 s on 16 vCPUs (AMD EPYC).", "Our DFT code, r²SCAN single point with band energies (10 atoms, 100 k-points, bands at 4 k-points): 13 s on 4 vCPUs (AMD EPYC).", "Our DFT code, r²SCAN DFPT Γ-point phonons, permittivity and Born charges with their ground state (10 atoms, 64 k-points, 432-point k-mesh for the density and further k-points of its own for the field's response): 2.0 min on 16 vCPUs (AMD EPYC).", "pydefect, finite-size charge corrections, 41 runs: 2 to 4 s each on 4 vCPUs, summing to 1.8 min.", "Its runs, timed or not, include those on the perfect crystal, and the semilocal search for the defect's structures."]}}